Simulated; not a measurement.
{"material": "amorphous Zr₀.₈Ta₀.₂O₂.₁ on Si", "family": "amorphous insulators on silicon, germanium and other cubic channels", "design": {"channel": "Si", "host": "Zr", "guest": "Ta", "share": 0.2, "nitrogen": 0}, "what": "one periodic stack of amorphous Zr₀.₈Ta₀.₂O₂.₁ and Si(001), with two interfaces", "formula": "Ta8Zr32O100Si88", "method": "A stack is periodic, with two abrupt interfaces on Si(001), and has no native oxide, interlayer, hydrogen or fixed charge. The insulator has just enough extra anions to take the electrons of the faces' cut bonds. The insulator was melted and quenched between the faces by the learned potential PET-MAD, with every mass set to 25 u, under restraints that keep the channel whole, its back bonds free of anions, the anions apart and the film unpolarised. Then r²SCAN relaxed it for up to about eight steps at one k-point, with the channel's inner planes held, and lined up the two sides by the potentials at their atoms. The insulator's edges are medians over 6 cells of the glass alone, which PET-MAD quenched and r²SCAN relaxed. They are from PBE0 with 1/ε∞ of exact exchange, in one snapshot of PET-MAD's zero-point and 300 K vibrations. The channel's edges are HSE06's at r²SCAN's lattice, with the valence edge raised as spin–orbit coupling raises r²SCAN's. The code is our DFT code, but for the channel's lattice and spin–orbit shift and the glass's ε∞, which are VASP's.", "check_against_measurements": {"summary": "This method failed its check, against internal photoemission from one group on 12 channels and photoemission from seven groups on silicon. Between channels, a change in the insulator's conduction edge over the channel's valence edge was 0.68 eV off (root mean square), where 0.5 was allowed and predicting no change gives 0.70. A change of insulator was 0.69 eV off for electrons, against 0.64, and 0.87 for holes, against 0.92. Without silica, both were about twice as far off as predicting no change. Against internal photoemission, the conduction edges of insulators other than silica lay 0.5 eV too low on silicon, on average, and 0.5 eV too high on germanium. Barriers for holes were 0.7 eV too high on average, and Al₂O₃'s and HfO₂'s on silicon 0.9 to 2.3 eV too high. Nine of the alloy channels weren't compared, SiGe among them. The channel's gap, which the barrier for electrons subtracts, is unchecked, as are the density, the permittivity and the bonds.", "properties": {}}, "caveats": ["The potential feels no long-range field, and it sets where the ions near the interface end up, and so the interface's dipole. Melting eight pairs again in r²SCAN moved their mean barriers by up to 0.7 eV, and the standard errors leave that out.", "A stack has a gap if r²SCAN gives it over 0.3 eV at its one k-point. The others are averaged in, and the mean is unsound if they are the majority.", "By our own rule, a cell is partly crystallised if its cations' strongest Bragg peak is over half a perfect crystal's. Glassy ones have 0.15 to 0.4 of it, and some lie between.", "The hybrid's gaps of these glasses can miss those of real films by about 2 eV either way. Silica's is 9.9 eV against a measured 8.9 (Afanas'ev and Stesmans, 2000)."], "why_null": "On silicon, melts by this potential put the conduction edges of Al₂O₃, AlN and ZrO₂ 0.9 to 1.7 eV below those from internal photoemission, so such melts' barriers are left null where the cations are mostly Al or mostly Zr.", "against_photoemission": "This very pair wasn't compared. In the check's ZrO₂ on Si, the insulator's conduction edge over the channel's valence edge is 0.57 eV below the median of 3 series of measurements (whose values span 1.0 eV), and the barrier for holes is 0.30 eV above the median of 3 series of measurements (whose values span 0.6 eV). This design may miss by another amount.", "this_stack": {"electron_barrier_ev": null, "hole_barrier_ev": null, "r2scan_gap_at_one_k_point_ev": 0.499}, "mean_of_all_stacks": {"electron_barrier_ev": null, "hole_barrier_ev": null, "percent_with_a_gap": 100.0}, "partly_crystallised": false, "strongest_bragg_peak_of_the_cations": 0.222, "mean_atom_of_the_channel_faces": {"bonds_to_insulator_anions": 2.0, "bonds_to_insulator_cations": 0.0, "bonds_along_the_face": 0.0, "share_with_under_four_bonds": 0.0}, "largest_force_left_ev_angstrom": 0.052, "quench_ps": 13.8, "structure_from_learned_potential": {"lattice_angstrom": [[10.88, 0.0, 0.0], [0.0, 10.88, 0.0], [0.0, 0.0, 32.823]], "sites_fractional": [["Si", 0.0194, 0.0282, 0.4139], ["Si", 0.2285, 0.2326, 0.4151], ["Si", 0.969, 0.4853, 0.4157], ["Si", 0.2765, 0.7693, 0.4188], ["Si", 0.4853, 0.9746, 0.4204], ["Si", 0.7792, 0.2669, 0.4122], ["Si", 0.5235, 0.529, 0.4172], ["Si", 0.722, 0.7427, 0.4163], ["Si", 0.1229, 0.3807, 0.3751], ["Si", 0.3785, 0.1232, 0.3773], ["Si", 0.1279, 0.874, 0.377], ["Si", 0.3795, 0.6299, 0.3744], ["Si", 0.6261, 0.3782, 0.376], ["Si", 0.8813, 0.1283, 0.3694], ["Si", 0.6179, 0.8763, 0.3723], ["Si", 0.8672, 0.6311, 0.3749], ["Si", 0.0057, 0.2558, 0.3303], ["Si", 0.2519, 0.0001, 0.3336], ["Si", 0.0007, 0.7513, 0.3339], ["Si", 0.2515, 0.5028, 0.3334], ["Si", 0.5007, 0.2503, 0.3342], ["Si", 0.7492, 0.9998, 0.3319], ["Si", 0.4989, 0.7508, 0.3306], ["Si", 0.7489, 0.5012, 0.3323], ["Si", 0.125, 0.125, 0.29], ["Si", 0.375, 0.375, 0.29], ["Si", 0.125, 0.625, 0.29], ["Si", 0.375, 0.875, 0.29], ["Si", 0.625, 0.125, 0.29], ["Si", 0.875, 0.375, 0.29], ["Si", 0.625, 0.625, 0.29], ["Si", 0.875, 0.875, 0.29], ["Si", 0.0, 0.0, 0.2486], ["Si", 0.25, 0.25, 0.2486], ["Si", 0.0, 0.5, 0.2486], ["Si", 0.25, 0.75, 0.2486], ["Si", 0.5, 0.0, 0.2486], ["Si", 0.75, 0.25, 0.2486], ["Si", 0.5, 0.5, 0.2486], ["Si", 0.75, 0.75, 0.2486], ["Si", 0.125, 0.375, 0.2072], ["Si", 0.375, 0.125, 0.2072], ["Si", 0.125, 0.875, 0.2072], ["Si", 0.375, 0.625, 0.2072], ["Si", 0.625, 0.375, 0.2072], ["Si", 0.875, 0.125, 0.2072], ["Si", 0.625, 0.875, 0.2072], ["Si", 0.875, 0.625, 0.2072], ["Si", 0.0, 0.25, 0.1657], ["Si", 0.25, 0.0, 0.1657], ["Si", 0.0, 0.75, 0.1657], ["Si", 0.25, 0.5, 0.1657], ["Si", 0.5, 0.25, 0.1657], ["Si", 0.75, 0.0, 0.1657], ["Si", 0.5, 0.75, 0.1657], ["Si", 0.75, 0.5, 0.1657], ["Si", 0.125, 0.125, 0.1243], ["Si", 0.375, 0.375, 0.1243], ["Si", 0.125, 0.625, 0.1243], ["Si", 0.375, 0.875, 0.1243], ["Si", 0.625, 0.125, 0.1243], ["Si", 0.875, 0.375, 0.1243], ["Si", 0.625, 0.625, 0.1243], ["Si", 0.875, 0.875, 0.1243], ["Si", 0.0015, 0.9997, 0.0821], ["Si", 0.251, 0.2496, 0.0828], ["Si", 0.9958, 0.501, 0.0818], ["Si", 0.2471, 0.7551, 0.0828], ["Si", 0.5016, 0.9969, 0.0843], ["Si", 0.7561, 0.2473, 0.0845], ["Si", 0.5032, 0.499, 0.0823], ["Si", 0.7503, 0.7466, 0.081], ["Si", 0.1261, 0.3749, 0.0421], ["Si", 0.3766, 0.1196, 0.0436], ["Si", 0.1244, 0.881, 0.0386], ["Si", 0.3765, 0.6289, 0.0435], ["Si", 0.6363, 0.3723, 0.0436], ["Si", 0.88, 0.1271, 0.0415], ["Si", 0.6261, 0.8772, 0.0414], ["Si", 0.8666, 0.6181, 0.0368], ["Si", 0.9887, 0.2677, 0.9993], ["Si", 0.2708, 0.9919, 0.9968], ["Si", 0.0187, 0.7274, 0.0008], ["Si", 0.2309, 0.5249, 0.0043], ["Si", 0.533, 0.2196, 0.0085], ["Si", 0.7376, 0.0197, 0.0011], ["Si", 0.4723, 0.7781, 0.0026], ["Si", 0.7666, 0.4605, 0.9928], ["O", 0.5871, 0.5638, 0.6874], ["O", 0.6946, 0.2091, 0.7461], ["Ta", 0.2447, 0.3649, 0.6486], ["Zr", 0.32, 0.3513, 0.7595], ["Zr", 0.4766, 0.0761, 0.656], ["O", 0.4888, 0.4991, 0.8935], ["O", 0.6125, 0.2093, 0.6671], ["O", 0.8599, 0.1415, 0.6334], ["O", 0.0564, 0.7931, 0.6239], ["O", 0.3701, 0.4875, 0.675], ["O", 0.8934, 0.3816, 0.588], ["O", 0.0036, 0.553, 0.4585], ["O", 0.271, 0.2675, 0.9011], ["O", 0.1999, 0.4823, 0.5211], ["O", 0.6949, 0.235, 0.5621], ["O", 0.3319, 0.9476, 0.6717], ["O", 0.047, 0.807, 0.5178], ["O", 0.2786, 0.6452, 0.8232], ["O", 0.9346, 0.8269, 0.7704], ["O", 0.3558, 0.3908, 0.8216], ["O", 0.8564, 0.5942, 0.6404], ["O", 0.7291, 0.7632, 0.908], ["O", 0.22, 0.0242, 0.5162], ["O", 0.9977, 0.022, 0.5785], ["O", 0.2219, 0.8846, 0.7851], ["Zr", 0.8704, 0.1919, 0.5711], ["Ta", 0.5868, 0.766, 0.7652], ["O", 0.7269, 0.3948, 0.6983], ["O", 0.9759, 0.7645, 0.9557], ["O", 0.4372, 0.1289, 0.5976], ["Zr", 0.0863, 0.1554, 0.6945], ["O", 0.1256, 0.1276, 0.426], ["Zr", 0.8908, 0.8708, 0.9162], ["O", 0.1312, 0.235, 0.6418], ["O", 0.0352, 0.991, 0.9076], ["O", 0.4888, 0.9014, 0.7811], ["O", 0.8586, 0.364, 0.7915], ["O", 0.7995, 0.5355, 0.8655], ["Zr", 0.9307, 0.9515, 0.6288], ["O", 0.889, 0.0303, 0.7018], ["O", 0.7047, 0.7604, 0.7178], ["Zr", 0.3836, 0.0373, 0.5438], ["Ta", 0.5681, 0.803, 0.9081], ["O", 0.4983, 0.3701, 0.7413], ["Zr", 0.6455, 0.118, 0.874], ["O", 0.1217, 0.4937, 0.6414], ["O", 0.4958, 0.7291, 0.8637], ["O", 0.7907, 0.9901, 0.8773], ["Zr", 0.4342, 0.6653, 0.6689], ["O", 0.5101, 0.6246, 0.7816], ["Zr", 0.0703, 0.6522, 0.6711], ["O", 0.4899, 0.4349, 0.5401], ["O", 0.703, 0.6806, 0.5687], ["Zr", 0.3915, 0.3782, 0.9282], ["O", 0.5677, 0.4087, 0.6219], ["Zr", 0.7874, 0.209, 0.6896], ["O", 0.3708, 0.8814, 0.9894], ["Zr", 0.0891, 0.4028, 0.5679], ["O", 0.4698, 0.0619, 0.7237], ["Zr", 0.3606, 0.3891, 0.5001], ["O", 0.784, 0.8753, 0.607], ["Zr", 0.3673, 0.2182, 0.848], ["O", 0.2835, 0.4827, 0.9607], ["O", 0.4685, 0.2922, 0.9719], ["O", 0.4535, 0.4752, 0.4565], ["Zr", 0.4374, 0.5672, 0.8359], ["O", 0.5138, 0.1121, 0.8283], ["O", 0.5552, 0.9733, 0.9037], ["O", 0.0512, 0.2115, 0.9586], ["O", 0.2591, 0.7146, 0.6494], ["O", 0.228, 0.0875, 0.8553], ["Ta", 0.8481, 0.8745, 0.7254], ["O", 0.976, 0.0461, 0.8115], ["Zr", 0.7813, 0.5848, 0.6972], ["Zr", 0.8356, 0.5614, 0.583], ["O", 0.5093, 0.7205, 0.6187], ["O", 0.4168, 0.2125, 0.5248], ["O", 0.9172, 0.7763, 0.6853], ["Zr", 0.9101, 0.2219, 0.8301], ["O", 0.5806, 0.9442, 0.6375], ["O", 0.2245, 0.7036, 0.4598], ["Zr", 0.7522, 0.0111, 0.4731], ["O", 0.8019, 0.9619, 0.9617], ["O", 0.9561, 0.9986, 0.4585], ["O", 0.2381, 0.0541, 0.9535], ["O", 0.0239, 0.2285, 0.876], ["Zr", 0.0244, 0.4081, 0.7557], ["O", 0.7193, 0.9498, 0.7611], ["Zr", 0.8302, 0.9304, 0.8205], ["O", 0.2874, 0.9256, 0.5865], ["Zr", 0.1587, 0.0664, 0.7978], ["O", 0.1267, 0.6263, 0.9946], ["O", 0.9978, 0.5713, 0.5533], ["O", 0.1604, 0.7206, 0.7208], ["O", 0.5608, 0.0074, 0.4619], ["O", 0.9644, 0.5384, 0.7119], ["O", 0.1975, 0.4958, 0.7623], ["O", 0.7413, 0.1118, 0.8175], ["Ta", 0.6201, 0.8271, 0.5916], ["O", 0.4477, 0.7733, 0.719], ["Ta", 0.2136, 0.8791, 0.6331], ["O", 0.0341, 0.2507, 0.5433], ["O", 0.8748, 0.3734, 0.4281], ["O", 0.6068, 0.4331, 0.8244], ["Ta", 0.537, 0.3845, 0.6761], ["O", 0.3912, 0.2663, 0.6673], ["O", 0.2746, 0.2892, 0.4572], ["O", 0.0732, 0.2539, 0.7907], ["Zr", 0.157, 0.6822, 0.781], ["O", 0.745, 0.1794, 0.4503], ["O", 0.7678, 0.2666, 0.8772], ["Zr", 0.0431, 0.9849, 0.5179], ["O", 0.6266, 0.6329, 0.4313], ["O", 0.3769, 0.8749, 0.4328], ["O", 0.1863, 0.314, 0.7143], ["Ta", 0.1265, 0.133, 0.9122], ["Zr", 0.5875, 0.0796, 0.7723], ["O", 0.8368, 0.0519, 0.5245], ["O", 0.3167, 0.1821, 0.7865], ["O", 0.7644, 0.8318, 0.4535], ["Zr", 0.8463, 0.6386, 0.8211], ["Zr", 0.1006, 0.6384, 0.4995], ["O", 0.9479, 0.2731, 0.7129], ["O", 0.7551, 0.5679, 0.7626], ["O", 0.1005, 0.9974, 0.6581], ["O", 0.5207, 0.2611, 0.8891], ["O", 0.7015, 0.4695, 0.9484], ["O", 0.0057, 0.5804, 0.7961], ["Zr", 0.6733, 0.424, 0.8883], ["O", 0.5365, 0.9168, 0.5513], ["O", 0.5179, 0.7295, 0.9579], ["Zr", 0.5279, 0.2917, 0.5725], ["O", 0.884, 0.3682, 0.9862], ["O", 0.2705, 0.3674, 0.5926], ["O", 0.7068, 0.7709, 0.8095], ["Zr", 0.3388, 0.9251, 0.7361], ["Zr", 0.678, 0.3994, 0.7707], ["O", 0.9157, 0.7899, 0.8525], ["O", 0.6323, 0.1227, 0.988], ["O", 0.1874, 0.0561, 0.7338]]}, "structure_after_r2scan": {"lattice_angstrom": [[10.88, 0.0, 0.0], [0.0, 10.88, 0.0], [0.0, 0.0, 32.823]], "sites_fractional": [["Si", 0.0177, 0.0288, 0.4118], ["Si", 0.2267, 0.23, 0.4124], ["Si", 0.9669, 0.4845, 0.4139], ["Si", 0.2767, 0.7712, 0.4156], ["Si", 0.4839, 0.9751, 0.418], ["Si", 0.7788, 0.2672, 0.4107], ["Si", 0.5257, 0.5306, 0.4139], ["Si", 0.7221, 0.7426, 0.4138], ["Si", 0.1221, 0.3811, 0.3747], ["Si", 0.3784, 0.1233, 0.3761], ["Si", 0.1255, 0.8741, 0.3759], ["Si", 0.3788, 0.6298, 0.3731], ["Si", 0.6262, 0.3774, 0.375], ["Si", 0.88, 0.1295, 0.3683], ["Si", 0.6178, 0.8772, 0.3712], ["Si", 0.8675, 0.6309, 0.3739], ["Si", 0.0059, 0.2562, 0.3297], ["Si", 0.2515, 0.9998, 0.3328], ["Si", 0.0005, 0.7505, 0.3329], ["Si", 0.2509, 0.502, 0.3326], ["Si", 0.5006, 0.2502, 0.3333], ["Si", 0.7492, 0.0001, 0.3311], ["Si", 0.4988, 0.7508, 0.3297], ["Si", 0.749, 0.5007, 0.3316], ["Si", 0.125, 0.125, 0.29], ["Si", 0.375, 0.375, 0.29], ["Si", 0.125, 0.625, 0.29], ["Si", 0.375, 0.875, 0.29], ["Si", 0.625, 0.125, 0.29], ["Si", 0.875, 0.375, 0.29], ["Si", 0.625, 0.625, 0.29], ["Si", 0.875, 0.875, 0.29], ["Si", 0.0, 0.0, 0.2486], ["Si", 0.25, 0.25, 0.2486], ["Si", 0.0, 0.5, 0.2486], ["Si", 0.25, 0.75, 0.2486], ["Si", 0.5, 0.0, 0.2486], ["Si", 0.75, 0.25, 0.2486], ["Si", 0.5, 0.5, 0.2486], ["Si", 0.75, 0.75, 0.2486], ["Si", 0.125, 0.375, 0.2072], ["Si", 0.375, 0.125, 0.2072], ["Si", 0.125, 0.875, 0.2072], ["Si", 0.375, 0.625, 0.2072], ["Si", 0.625, 0.375, 0.2072], ["Si", 0.875, 0.125, 0.2072], ["Si", 0.625, 0.875, 0.2072], ["Si", 0.875, 0.625, 0.2072], ["Si", 0.0, 0.25, 0.1657], ["Si", 0.25, 0.0, 0.1657], ["Si", 0.0, 0.75, 0.1657], ["Si", 0.25, 0.5, 0.1657], ["Si", 0.5, 0.25, 0.1657], ["Si", 0.75, 0.0, 0.1657], ["Si", 0.5, 0.75, 0.1657], ["Si", 0.75, 0.5, 0.1657], ["Si", 0.125, 0.125, 0.1243], ["Si", 0.375, 0.375, 0.1243], ["Si", 0.125, 0.625, 0.1243], ["Si", 0.375, 0.875, 0.1243], ["Si", 0.625, 0.125, 0.1243], ["Si", 0.875, 0.375, 0.1243], ["Si", 0.625, 0.625, 0.1243], ["Si", 0.875, 0.875, 0.1243], ["Si", 0.0017, 0.9988, 0.0821], ["Si", 0.2511, 0.2488, 0.0826], ["Si", 0.9957, 0.4994, 0.0817], ["Si", 0.2478, 0.7536, 0.0827], ["Si", 0.5012, 0.9962, 0.084], ["Si", 0.7559, 0.2471, 0.0843], ["Si", 0.5027, 0.4989, 0.0824], ["Si", 0.75, 0.7459, 0.0809], ["Si", 0.1248, 0.3722, 0.0414], ["Si", 0.3742, 0.1174, 0.0429], ["Si", 0.1231, 0.8775, 0.0385], ["Si", 0.3745, 0.6258, 0.0426], ["Si", 0.6331, 0.3705, 0.0433], ["Si", 0.8777, 0.1235, 0.0411], ["Si", 0.624, 0.8741, 0.0407], ["Si", 0.8648, 0.6154, 0.0365], ["Si", 0.9848, 0.265, 0.9998], ["Si", 0.2697, 0.9861, 0.9973], ["Si", 0.017, 0.7241, 0.0012], ["Si", 0.2267, 0.5238, 0.0038], ["Si", 0.5311, 0.2171, 0.0085], ["Si", 0.7332, 0.0183, 0.0009], ["Si", 0.4694, 0.7754, 0.0023], ["Si", 0.7654, 0.4565, 0.9936], ["O", 0.5835, 0.5573, 0.6839], ["O", 0.6878, 0.2017, 0.7451], ["Ta", 0.2362, 0.3582, 0.6467], ["Zr", 0.3135, 0.3421, 0.7602], ["Zr", 0.4675, 0.0705, 0.654], ["O", 0.4865, 0.4895, 0.8931], ["O", 0.6045, 0.1988, 0.667], ["O", 0.8505, 0.1441, 0.6297], ["O", 0.0457, 0.7907, 0.6254], ["O", 0.3697, 0.4812, 0.67], ["O", 0.8964, 0.3803, 0.5785], ["O", 0.0013, 0.5559, 0.4566], ["O", 0.2656, 0.2587, 0.9013], ["O", 0.1982, 0.4772, 0.5136], ["O", 0.6935, 0.2368, 0.5561], ["O", 0.3213, 0.9464, 0.671], ["O", 0.0472, 0.8127, 0.5142], ["O", 0.2755, 0.6325, 0.8234], ["O", 0.9269, 0.8309, 0.7677], ["O", 0.3518, 0.3802, 0.8215], ["O", 0.8532, 0.5778, 0.6381], ["O", 0.7268, 0.7578, 0.9062], ["O", 0.2209, 0.0234, 0.5147], ["O", 0.9926, 0.0175, 0.5769], ["O", 0.2154, 0.8746, 0.7849], ["Zr", 0.8653, 0.1878, 0.5665], ["Ta", 0.5756, 0.7583, 0.7643], ["O", 0.7198, 0.386, 0.6964], ["O", 0.9692, 0.7649, 0.9565], ["O", 0.4374, 0.1271, 0.5949], ["Zr", 0.0852, 0.1512, 0.6954], ["O", 0.124, 0.1265, 0.4252], ["Zr", 0.8852, 0.8688, 0.917], ["O", 0.1284, 0.2237, 0.6419], ["O", 0.0301, 0.9866, 0.9064], ["O", 0.4789, 0.8939, 0.7803], ["O", 0.8535, 0.3565, 0.7914], ["O", 0.7942, 0.5252, 0.8653], ["Zr", 0.9231, 0.9539, 0.6271], ["O", 0.8667, 0.0164, 0.6954], ["O", 0.6909, 0.751, 0.7169], ["Zr", 0.3831, 0.0342, 0.5408], ["Ta", 0.565, 0.7931, 0.9076], ["O", 0.4897, 0.3632, 0.7394], ["Zr", 0.6396, 0.1087, 0.8737], ["O", 0.1234, 0.4901, 0.6493], ["O", 0.4971, 0.7167, 0.8624], ["O", 0.7882, 0.9848, 0.8754], ["Zr", 0.4297, 0.6589, 0.6662], ["O", 0.5007, 0.6159, 0.7797], ["Zr", 0.0656, 0.6491, 0.6726], ["O", 0.4786, 0.4335, 0.5401], ["O", 0.7057, 0.679, 0.5666], ["Zr", 0.3851, 0.3722, 0.9286], ["O", 0.5682, 0.3957, 0.6201], ["Zr", 0.7807, 0.2018, 0.6873], ["O", 0.37, 0.8782, 0.9866], ["Zr", 0.0849, 0.3933, 0.5559], ["O", 0.4621, 0.0535, 0.7224], ["Zr", 0.363, 0.3877, 0.495], ["O", 0.7754, 0.8719, 0.6083], ["Zr", 0.3618, 0.2082, 0.8484], ["O", 0.2792, 0.4783, 0.96], ["O", 0.4675, 0.2899, 0.9711], ["O", 0.4577, 0.4759, 0.4541], ["Zr", 0.4364, 0.5568, 0.8359], ["O", 0.5076, 0.103, 0.8277], ["O", 0.5506, 0.9624, 0.9016], ["O", 0.0445, 0.208, 0.9578], ["O", 0.2539, 0.7142, 0.6481], ["O", 0.2231, 0.0785, 0.8551], ["Ta", 0.8328, 0.8661, 0.7233], ["O", 0.9695, 0.04, 0.8116], ["Zr", 0.7772, 0.5776, 0.6955], ["Zr", 0.8425, 0.562, 0.5798], ["O", 0.504, 0.7096, 0.6153], ["O", 0.419, 0.2077, 0.5214], ["O", 0.9016, 0.7525, 0.6873], ["Zr", 0.9036, 0.2145, 0.831], ["O", 0.5668, 0.9348, 0.6358], ["O", 0.226, 0.7047, 0.4571], ["Zr", 0.7473, 0.0091, 0.4706], ["O", 0.7943, 0.9627, 0.9598], ["O", 0.9531, 0.0001, 0.4567], ["O", 0.2325, 0.0485, 0.9536], ["O", 0.0216, 0.2228, 0.8746], ["Zr", 0.0155, 0.4013, 0.756], ["O", 0.7078, 0.9426, 0.7595], ["Zr", 0.8241, 0.9234, 0.8188], ["O", 0.282, 0.9261, 0.586], ["Zr", 0.1519, 0.0568, 0.7986], ["O", 0.1246, 0.625, 0.9912], ["O", 0.0056, 0.5748, 0.5511], ["O", 0.157, 0.7129, 0.7215], ["O", 0.5575, 0.0069, 0.4603], ["O", 0.9577, 0.5257, 0.7114], ["O", 0.1895, 0.4863, 0.7623], ["O", 0.7331, 0.1032, 0.8162], ["Ta", 0.6154, 0.8194, 0.5898], ["O", 0.4391, 0.7659, 0.7172], ["Ta", 0.2052, 0.8773, 0.6319], ["O", 0.0293, 0.2331, 0.5359], ["O", 0.8736, 0.3734, 0.428], ["O", 0.6022, 0.4268, 0.8229], ["Ta", 0.5323, 0.3773, 0.6738], ["O", 0.3858, 0.2613, 0.6635], ["O", 0.2758, 0.2846, 0.4548], ["O", 0.0693, 0.2446, 0.7887], ["Zr", 0.1532, 0.6731, 0.7823], ["O", 0.742, 0.1782, 0.4485], ["O", 0.7621, 0.2574, 0.8766], ["Zr", 0.0406, 0.9904, 0.515], ["O", 0.6271, 0.6335, 0.4294], ["O", 0.376, 0.8757, 0.4307], ["O", 0.1881, 0.3043, 0.713], ["Ta", 0.1224, 0.1277, 0.9134], ["Zr", 0.5787, 0.0744, 0.7713], ["O", 0.8324, 0.0481, 0.523], ["O", 0.3126, 0.1716, 0.7863], ["O", 0.7642, 0.8311, 0.4514], ["Zr", 0.8382, 0.63, 0.8212], ["Zr", 0.1015, 0.644, 0.4956], ["O", 0.9417, 0.2604, 0.7129], ["O", 0.7497, 0.5572, 0.7605], ["O", 0.0904, 0.9925, 0.6585], ["O", 0.5149, 0.2516, 0.8882], ["O", 0.6998, 0.463, 0.9483], ["O", 0.9982, 0.5751, 0.7956], ["Zr", 0.6696, 0.4154, 0.8898], ["O", 0.5351, 0.9099, 0.5495], ["O", 0.517, 0.7227, 0.9577], ["Zr", 0.5269, 0.2872, 0.5686], ["O", 0.8824, 0.3652, 0.9849], ["O", 0.2436, 0.3664, 0.5897], ["O", 0.7004, 0.7614, 0.807], ["Zr", 0.3307, 0.9171, 0.7353], ["Zr", 0.6726, 0.3906, 0.7695], ["O", 0.9086, 0.7817, 0.8499], ["O", 0.63, 0.122, 0.9867], ["O", 0.1801, 0.0458, 0.7343]]}, "definitions": "The barrier for holes is the channel's valence edge less the insulator's, and that for electrons is the insulator's conduction edge less the channel's. By our own rule, the glass's valence edge passes over one filled level for every 20 anions, which in oxides usually puts it 0.2 to 0.7 eV under the highest, and with nitrogen can put it further. Its conduction edge passes over up to as many empty levels that are spread over fewer than ten atoms.", "run_times": ["r²SCAN and HSE06 on the channel's crystal in our DFT code (8 atoms): 26 s on 16 vCPUs (Intel Xeon).", "melt, quench and vibrations of the glass with PET-MAD, 6 runs (93 atoms): 1,764 to 1,951 s each on 4 vCPUs (AMD EPYC).", "r²SCAN relaxation of the glass in our DFT code, 6 runs (93 atoms): 109 to 373 s each on 16 vCPUs (AMD EPYC, Intel Xeon).", "levels of the glass in our DFT code, once with HSE06 and twice with dielectric-dependent PBE0, 6 runs (93 atoms): 173 to 375 s each on 16 vCPUs (AMD EPYC).", "melt and quench of the insulator on the channel with PET-MAD, 10 runs (228 atoms): 620 to 1,123 s each on 16 vCPUs (AMD EPYC, Intel Xeon).", "r²SCAN relaxation of the stack in our DFT code, 10 runs (228 atoms): 136 to 507 s each on 16 vCPUs (AMD EPYC, Intel Xeon)."]}